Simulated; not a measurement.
{"molecule": "La(OMe)3", "what": "The cross section and rate for the ionisation of trimethoxolanthanum by electrons, with its polarisability, in the gas", "formula": "C3H9LaO3", "ligands": {"OMe": "methoxo"}, "about": "Each species is calculated as one molecule in vacuum, in its lowest form found. Molecules are chosen to fill series, and some have never been made.", "series": ["The ions of M(OMe)3, in the gas", "The ions of LaX3, in the gas", "The ions of LaH₃₋ₙ(OMe)ₙ, in the gas", "The ions of LaCl₃₋ₙ(OMe)ₙ, in the gas", "The ions of La(OMe)ₙ, in the gas"], "method": {"structure": "The lowest form found of the neutral, a singlet, from starts that the learned potential OrbMol-v2 proposed. It was relaxed in ωB97X-D3(BJ), in PySCF.", "cross_section": "The binary-encounter-Bethe (BEB) model of Kim and Rudd (Phys. Rev. A 50, 3954), a formula with no fitted constant, on the binding and kinetic energies of Hartree–Fock orbitals from PySCF 2.15.1. Those are in def2-TZVP. The level with the largest share (94%) of the orbital that ωB97X-D3(BJ)'s ion lacks is moved to ωB97M-V's vertical ionisation energy, as is any that lies above that, and the others keep Hartree–Fock's energies, which are often too deep. The rates depend strongly on those levels, so they're rougher than the peak. It's the total over all the ions that a collision gives, but leaves out excitation followed by autoionisation. Orbitals of like energies are listed together. Atoms beyond Ne have that basis uncontracted, and SBKJC core potentials, after Huo and Kim (Chem. Phys. Lett. 319, 576). Ionisation from those cores is left out.", "on_G₀W₀'s_levels": "The same sum, on ωB97X-D3(BJ)'s orbitals in that basis, with their binding energies from PySCF's G₀W₀ (density-fitted, by analytic continuation), and with no level moved. Each estimates a band of the photoelectron spectrum, without spin–orbit coupling, though beyond about 20 eV a real band often breaks up into satellites. Levels that DFT puts deeper than 40 eV only keep DFT's energies, and are marked so. A level's make-up is Löwdin's, in the free atoms' orbitals.", "dipole_and_polarisability": "ωB97M-V without its VV10 term, in PySCF, with all electrons in x2c-TZVPPall and diffuse functions. The polarisability is the electronic part alone, from the dipole in small static fields."}, "checks_against_measurements": ["On 1 measured peak cross section of a transition metal's compound, BEB on Hartree–Fock's levels is off by 0.30 Å² (2.0%), but that is too few to judge. BEB on G₀W₀'s levels is off by 9.7%.", "The rates, and the cross sections away from the peak, aren't checked.", "On 23 measured first photoelectron bands of transition metals' compounds (mostly closed shells), G₀W₀ is off by a mean of 0.25 eV (2.6%) and at most 0.7 eV, which passes the limit of 5% that was set beforehand. Their deeper levels aren't checked.", "On 16 measured polarisabilities (of hydrides, halides, three metallocenes and OsO4), ωB97M-V is off by a mean of 0.31 Å³ (3.6%), which passes the limit of 6% that was set beforehand, as do its trends. It had no case like this one, so this counts as unchecked."], "vertical_ionisation_energy_eV": {"ωB97M-V": 9.25, "PBE0-D3(BJ)": 8.6, "r²SCAN-D4": 8.13, "B2GP-PLYP-D3(BJ)": 9.31, "CCSD(T)": 9.37}, "Hartree–Fock_orbitals_[binding_eV,kinetic_eV,electrons]": [[10.6, 52.0, 2], [10.8, 51.8, 6, "moved to the ionisation energy"], [11.0, 48.7, 4], [14.8, 51.3, 4], [15.5, 50.1, 2], [15.8, 33.4, 12], [23.0, 41.6, 4], [23.6, 42.5, 2], [27.4, 24.8, 2], [27.5, 29.2, 4], [34.8, 67.3, 6], [48.1, 17.2, 2], [306.0, 436.1, 6], [557.5, 794.4, 6]], "BEB_cross_section_Å²": {"10 eV": 0.257, "12 eV": 1.24, "15 eV": 2.97, "20 eV": 6.78, "30 eV": 12.4, "50 eV": 17.7, "70 eV": 19.1, "100 eV": 19.0, "200 eV": 15.5, "500 eV": 9.27, "1000 eV": 5.66}, "its_peak": {"eV": 80, "Å²": 19.2}, "BEB_rate_coefficient_for_Maxwellian_electrons_m³_per_s": {"kT = 2 eV": {"value": 5.9e-16, "with_the_methods'_highest_and_lowest_ionisation_energies": [5.6e-16, 1.1e-15]}, "kT = 3 eV": {"value": 4.3e-15, "with_the_methods'_highest_and_lowest_ionisation_energies": [4.1e-15, 6.3e-15]}, "kT = 5 eV": {"value": 2.6e-14, "with_the_methods'_highest_and_lowest_ionisation_energies": [2.5e-14, 3.2e-14]}, "kT = 10 eV": {"value": 1.3e-13, "with_the_methods'_highest_and_lowest_ionisation_energies": [1.3e-13, 1.5e-13]}}, "on_G₀W₀'s_levels": {"G₀W₀_levels_[binding_eV,kinetic_eV,electrons,make-up]": [[9.4, 55.1, 4, "76% O 2p"], [9.6, 53.7, 4, "71% O 2p"], [9.8, 50.3, 4, "65% O 2p"], [13.5, 53.3, 4, "50% O 2p, 23% C 2p"], [14.2, 51.8, 2, "54% O 2p, 24% C 2p"], [14.6, 32.2, 12, "49% C 2p, 24% H 1s"], [20.7, 44.1, 4, "32% H 1s, 31% C 2s"], [21.1, 44.5, 2, "35% C 2s, 33% H 1s"], [24.9, 31.4, 4, "71% La 5p"], [25.4, 25.1, 2, "96% La 5p"], [29.5, 65.2, 6, "62% O 2s"], [43.3, 17.3, 2, "97% La 5s", "DFT's"], [280.1, 435.6, 6, "99% C 1s", "DFT's"], [521.3, 793.9, 6, "100% O 1s", "DFT's"]], "BEB_cross_section_Å²": {"10 eV": 0.244, "12 eV": 1.54, "15 eV": 3.62, "20 eV": 8.09, "30 eV": 14.4, "50 eV": 20.0, "70 eV": 21.4, "100 eV": 21.1, "200 eV": 17.0, "500 eV": 10.1, "1000 eV": 6.18}, "its_peak": {"eV": 78, "Å²": 21.5}, "BEB_rate_coefficient_for_Maxwellian_electrons_m³_per_s": {"kT = 2 eV": 7.1e-16, "kT = 3 eV": 5.2e-15, "kT = 5 eV": 3.1e-14, "kT = 10 eV": 1.5e-13}, "agreement": "Its first level, at 9.37 eV, is 1% above ωB97M-V's vertical ionisation energy. Its peak is 12% above that on Hartree–Fock's levels, and its rate at kT = 3 eV is 20% above theirs."}, "in_ωB97M-V": {"dipole_moment_D": 2.1, "mean_polarisability_Å³": 14.7}, "atoms_in_ωB97X-D3(BJ)_Å": "La 0.000 0.000 0.000; C 2.400 1.120 -2.409; O 1.444 0.615 -1.530; H 2.088 2.093 -2.837; H 2.574 0.429 -3.257; H 3.375 1.276 -1.908; C 1.360 -1.534 2.935; O 0.800 -1.018 1.769; H 1.076 -2.594 3.086; H 1.025 -0.975 3.832; H 2.466 -1.491 2.912; C -2.728 2.245 0.575; O -1.730 1.310 0.312; H -2.678 3.106 -0.120; H -3.737 1.799 0.474; H -2.651 2.646 1.605", "run_times": ["ωB97X-D3(BJ) relaxations of a neutral species, with its vibrations, and its single points in four functionals and with spin–orbit coupling, and its ions at that structure, its Hartree–Fock orbitals and its dipole in small fields, in PySCF (16 atoms): 858 s on 8 vCPUs (AMD EPYC).", "ωB97X-D3(BJ) single points of a neutral and its cation, with the neutral's Hartree–Fock orbitals and G0W0 levels, in PySCF (16 atoms): 108 s on 8 vCPUs (AMD EPYC)."]}